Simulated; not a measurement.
{"formula": "Sc5Se2", "space_group": "C2/c", "property": "relaxed structure and formation energy", "method": {"name": "r²SCAN", "program": "dft", "known_error": "On compounds other than oxides and halides in our tests, it missed measured formation enthalpies by 0.06 eV per atom and volumes by 1.6% on average. Its competing phases and elements may have used any of our builds. Put on one zero, their energies agreed within 0.13 meV per atom in nine of ten, but about one magnetic run in fifty ended in another state."}, "notes": ["A learned potential took the relaxation's first steps, and DFT finished it. No distortion of lower symmetry was looked for, except any that an order of spins or orbitals brings, so the crystal may be unstable against one.", "The hull is built from a list of measured and predicted phases of these elements, in the same method. Most of those were relaxed by a learned potential and then loosely by DFT, which in a few left the potential's cell as it was.", "In our tests the cohesive energies of 22 transition metals missed by 0.4 eV per atom on average, and a compound carries its elements' errors in proportion.", "The states at the Fermi level are averaged over about 0.1 eV.", "A label such as Sc1 counts that element's sites, in the structure's order.", "The formation energy is relative to hcp Sc (ferromagnetic in r²SCAN, unlike the real metal; the moments lower that metal by about 40 meV per Sc atom) and trigonal Se.", "Our list of phases has no other structure of this formula, so none was compared."], "structure": {"cell": {"a": 15.252, "b": 6.277, "c": 6.493, "beta": 96.8}, "sites": [["Sc", "4e", 0, 0.1195, 0.25], ["Sc", "8f", 0.0987, 0.4414, 0.925], ["Sc", "8f", 0.2225, 0.1304, 0.2863], ["Se", "8f", 0.1127, 0.1702, 0.6013]], "relaxed_in": "r²SCAN", "before_relaxation": {"source": "a calculated one from the Alexandria database", "space_group": "C2/c", "cell": {"a": 15.239, "b": 6.264, "c": 6.515, "beta": 96.61}, "sites": [["Sc", "4e", 0, 0.1185, 0.25], ["Sc", "8f", 0.0985, 0.4366, 0.9277], ["Sc", "8f", 0.2229, 0.1299, 0.2855], ["Se", "8f", 0.1133, 0.1713, 0.5993]]}}, "values": {"formation_energy_eV_per_atom": -0.971, "energy_above_hull_meV_per_atom": 78, "cohesive_energy_eV_per_atom": 4.57, "band_gap_eV": 0.0, "states_at_fermi_level_per_eV_per_atom": 0.94, "unenhanced_sommerfeld_coefficient_mJ_per_K2_per_mol_of_atoms": 2.22, "density_g_per_cm3": 4.12, "volume_Å3_per_atom": 22.04, "magnetic_order": "none", "dimensions_of_bonding": 3, "is_polar": false, "nearest_neighbours_Å": {"Sc–Se": 2.69}, "neighbours": {"Sc1": "4 Se (2 at 2.71 and 2 at 2.75 Å) and 8 Sc at 3.28 to 3.58 Å", "Sc2": "2 Se at 2.69 and 2.73 Å (152° apart) and 10 Sc at 3.23 to 3.55 Å [1 more Se at 3.63 Å]", "Sc3": "3 Se (1 at 2.71, 1 at 2.80 and 1 at 2.83 Å) and 10 Sc at 3.18 to 3.64 Å", "Se": "7 Sc at 2.69 to 2.83 Å"}, "lowest_mixture_of_other_formulas": [{"formula": "ScSe", "space_group": "P6_3/mmc", "share_of_atoms": 0.571, "formation_energy_eV_per_atom": -1.836, "structure_is_by_analogy": true}, {"formula": "Sc", "share_of_atoms": 0.429}], "energy_above_that_mixture_meV_per_atom": 78}, "notes_on_the_results": {"notes": ["Through its 4 Se, Sc1 shares edges with 4 Sc, and corners with 16 Sc (Sc–Se–Sc 75 to 141°). Through its 2 Se, Sc2 shares corners with 12 Sc (Sc–Se–Sc 71 to 147°). Through its 3 Se, Sc3 shares edges with 2 Sc, and corners with 14 Sc (Sc–Se–Sc 71 to 147°).", "The ScSe in the mixture lies 33 meV per atom below a measured form, which is in space group Fm-3m (COD 1537916).", "No lower state came from starting with parallel or opposed spins. The relaxation ended with a net 0.32 μB in its cell of 14 atoms, which counts as only a trace, so the final run had no spin."]}, "run_times": {"relaxation_and_ground_state": ["The learned potential PET-MAD, first guess at the structure, which DFT may not use (14 atoms): 12 s on 4 vCPUs (Intel Xeon).", "r²SCAN single point, 15 runs (14 atoms): from 16 s (120 k-points, light settings) to 4.5 min (120 k-points, spin-polarised, light settings) on 4 vCPUs, summing to 18 min.", "r²SCAN single point, 3 runs (28 atoms, 60 k-points, spin-polarised, light settings): 59 s to 2.8 min each on 16 vCPUs (AMD EPYC), summing to 6.5 min.", "r²SCAN single point (28 atoms, 60 k-points, spin-polarised, light settings): 8 s on one H100 GPU.", "r²SCAN relaxation (14 atoms, 120 k-points, spin-polarised, 6 steps): 5.7 min on 4 vCPUs (Intel Xeon Platinum 8488C).", "r²SCAN single point with band energies (14 atoms, 162 k-points, bands at 219 k-points): 21 s on 16 vCPUs (AMD EPYC).", "Together these used 3.4 vCPU-hours and 8 s of an H100."]}}